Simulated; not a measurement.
{"formula": "MnAl3", "space_group": "I4/mmm", "property": "electric field gradients and quadrupole couplings", "method": {"name": "r²SCAN", "program": "dft", "known_error": "In our tests on 74 crystals, none a known magnet or with a U, 83 quadrupole couplings lay typically 10% from the measured ones, but small ones can be far off, and in four salts with nearly degenerate d orbitals Fe's Mössbauer splittings were mostly 1.6 to 3 times too large."}, "notes": ["The gradients are for atoms at rest. Vzz is the tensor's principal value of largest size. A coupling is the size of eQVzz/h, for the isotope's tabulated quadrupole moment Q (Stone, IAEA, INDC(NDS)-0833, 2021). A site's number counts its element's sites in the structure's order.", "The gradients are those of the magnetic state, whose order, uneven filling of the orbitals or slight distortion can give a site a gradient or an asymmetry that the structure's symmetry forbids. Where it makes a site's atoms differ, the largest is given. An NQR line leaves out the hyperfine field of that order, which would split it.", "The remaining notes are on the crystal's structure and ground state.", "r²SCAN can give a metal moments that are too large, or that the real one lacks, and can choose the wrong order."], "caution": "Some of these results are doubtful; see the notes after them.", "values": {"sites": {"Mn": {"Vzz_1e21_V_per_m2": -1.33, "asymmetry": 0.0, "isotope": "55Mn", "quadrupole_coupling_size_MHz": 10.6, "highest_NQR_line_MHz": 3.18}, "Al1": {"Vzz_1e21_V_per_m2": 2.27, "asymmetry": 0.0, "Vzz_axis": "along c", "isotope": "27Al", "quadrupole_coupling_size_MHz": 8.04, "highest_NQR_line_MHz": 2.41}, "Al2": {"Vzz_1e21_V_per_m2": -0.29, "asymmetry": 0.0, "Vzz_axis": "along c", "isotope": "27Al", "quadrupole_coupling_size_MHz": 1.04, "highest_NQR_line_MHz": 0.312}}}, "structure": {"cell": {"a": 3.827, "c": 7.852}, "sites": [["Mn", "2a", 0, 0, 0], ["Al", "2b", 0, 0, 0.5], ["Al", "4d", 0, 0.5, 0.25]], "relaxed_in": "r²SCAN", "starting_structure": "a calculated one from the Open Quantum Materials Database"}, "ground_state": {"method": "r²SCAN", "program": "dft", "energy_above_hull_meV_per_atom": 4, "magnetic_order": "antiferromagnetic"}, "notes_on_the_results": {"notes": ["By Löwdin's projections, Al1's p orbital along the axis of Vzz holds 0.62 electrons, and the two across it 0.81 each on average; Al2's p orbital along the axis of Vzz holds 0.82 electrons, and the two across it 0.75 each on average. These counts move charge from anions to cations, so they compare only between sites with like neighbours, and to about 0.03 electron. In our tests an imbalance of under 0.2 electron followed the gradient poorly.", "At Mn, a coarser mesh of k-points may change the gradient by up to a quarter, or by 0.04 × 10²¹ V/m² where it is small."]}, "run_times": {"this_property": ["r²SCAN single point with electric field gradients, 2 runs (8 atoms, spin-polarised): 10 s (1,568 k-points) and 16 s (3,388 k-points) on 16 vCPUs (AMD EPYC).", "r²SCAN single point (8 atoms, 810 k-points, spin-polarised): 18 s on 4 vCPUs (AMD EPYC).", "Together these used 8.1 vCPU-minutes."]}}